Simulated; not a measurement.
{"formula": "Na3In3RhO8", "space_group": "R-3m", "property": "magnetic ordering temperature, exchange couplings and magnons", "method": {"name": "r²SCAN fit to collinear orders' energies, with a classical Monte Carlo", "program": "The DFT code and UppASD 6.0.2", "known_error": "On insulators in our tests, it came within a quarter of the measured ordering temperature for 8 of 17, and was mostly too high."}, "notes": ["These values belong to the calculated collinear order, which may well not be the real one, and another order would have others.", "The couplings are from the energies of collinear orders, with the relaxed crystal held. 6 runs were made, in cells of up to 30 atoms. The k-meshes have 49 to 64 points.", "They are fitted to E = −Σ J e·e over pairs of unit vectors, so a positive J favours parallel spins. There are 3 couplings, out to 9.2 Å, which take in those of longer bonds. They have as many terms as there are energies, so nothing tests the fit.", "The Curie–Weiss temperature is much rougher than an ordering temperature, and can have the wrong sign where couplings compete.", "A coupling's neighbours are the number of such pairs that an atom of its first site has, on average.", "With the same couplings, quantum spins S would have mean-field and Curie–Weiss temperatures (S + 1)/S times as large as these classical ones.", "The remaining notes are on the crystal's structure and ground state.", "r²SCAN can choose the wrong magnetic order, or give one to a crystal that really has none."], "caution": "The crystal's structure or ground state is in some doubt; see the notes after the results.", "values": {"curie_temperature_K": 7.5, "mean_field_temperature_K": 9.5, "curie_weiss_temperature_K": 9.5, "model_keeps_the_order": true, "magnon_bandwidth_meV": 6.7, "spin_wave_stiffness_meV_Å2": 34, "exchange_stiffness_pJ_per_m": 0.07, "mean_spins_with_what_they_induce_μB": {"Rh": 1.0}, "chief_couplings": [{"pair": "Rh–Rh", "distance_Å": 6.41, "neighbours": 6, "J_meV": 0.27}, {"pair": "Rh–Rh", "distance_Å": 6.56, "neighbours": 6, "J_meV": 0.13}, {"pair": "Rh–Rh", "distance_Å": 9.17, "neighbours": 6, "J_meV": 0.0}]}, "structure": {"cell": {"a": 6.409, "c": 16.249}, "sites": [["Na", "9d", 0.5, 0, 0.5], ["In", "9e", 0.5, 0, 0], ["Rh", "3a", 0, 0, 0], ["O", "6c", 0, 0, 0.2624], ["O", "18h", 0.1543, 0.8457, 0.0663]], "relaxed_in": "r²SCAN", "starting_structure": "a calculated one from the Alexandria database"}, "ground_state": {"method": "r²SCAN", "program": "dft", "energy_above_hull_meV_per_atom": 29, "magnetic_order": "ferromagnetic", "kind_of_order_is_decided_in_this_method": false}, "notes_on_the_results": {"notes": ["All of one atom's couplings add up to: Rh +2.46 meV.", "In the model this order is stable against every small turn, so no spiral, canting or other order lies lower.", "The magnons are from linear spin-wave theory without anisotropy. Their stiffness is the geometric mean of three principal values that run from 24 to 39 meV Å².", "The remaining notes are on the crystal's structure and ground state.", "The magnetic order is undecided, since the lowest states are too close to rank with confidence.", "Without a U, the gap in r²SCAN of a compound with moments on an open d shell can be several times too narrow.", "The ground state leaves out spin–orbit coupling, which is strong on Rh, and can change or remove the moments, and with them the order and any gap."]}, "run_times": {"this_property": ["r²SCAN single point, 6 runs (30 atoms, spin-polarised): from 12 s to 25 s (both of those: 64 k-points) on 16 vCPUs, summing to 1.7 min.", "UppASD, classical Heisenberg Monte Carlo temperature scan with the model's ground state and spin waves (1 spin and 9 couplings per cell, supercells of some thousands of spins): 23 s on 16 vCPUs (AMD EPYC).", "Together these used 33 vCPU-minutes."]}}